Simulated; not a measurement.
{"formula": "Sr2Zn3In", "space_group": "Fmmm", "property": "Bader charges", "method": {"name": "r²SCAN, with Bader's analysis of the density", "program": "our DFT code", "known_error": "In our tests on over 100 crystals, our DFT code's and VASP's mean charges of an element differed by 0.01 e in the median, and by about 0.3 e at most, in perchlorates, where our DFT code's match a calculation with all the electrons."}, "notes": ["A Bader charge is not an oxidation state: in a salt it's usually smaller, and in an alloy it also counts how the atoms share the space.", "Our own script averages the atoms' charges, and gives any maximum of the density on a bond between two like atoms of a non-metal or metalloid to those atoms.", "Electrons between the atoms, as in an electride, count as an atom's unless the density has a maximum there."], "caution": "The crystal's structure or ground state is in some doubt; see the notes after the results.", "structure": {"cell": {"a": 8.552, "b": 9.265, "c": 16.095}, "sites": [["Sr", "8f", 0.25, 0.25, 0.25], ["Sr", "8g", 0.2417, 0, 0], ["Zn", "8i", 0, 0, 0.1626], ["Zn", "16m", 0, 0.2448, 0.0807], ["In", "8i", 0, 0, 0.3356]], "relaxed_in": "r²SCAN", "starting_structure": "a calculated one from the Alexandria database"}, "values": {"mean_charges_e": {"Sr": 1.36, "Zn": -0.6, "In": -0.92}, "mean_basin_volumes_Å3": {"Sr": 20.9, "Zn": 27.1, "In": 36.4}}, "ground_state": {"method": "r²SCAN", "program": "our DFT code", "energy_above_hull_meV_per_atom": 30, "magnetic_order": "none"}, "notes_on_the_results": {"notes": ["The remaining notes are on the crystal's structure and ground state.", "Another structure of this formula, one from Alexandria in space group Cm, lies 14 meV per atom below the crystal."]}, "run_times": {"this_property": ["Our DFT code, r²SCAN single point with Bader charges (12 atoms, 288 k-points): 8 s on 16 vCPUs (AMD EPYC)."]}}